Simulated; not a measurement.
{"formula": "CsAlSiO4", "space_group": "Pna2_1", "property": "Raman spectrum", "method": {"name": "harmonic modes at Γ, from force constants, Born charges and Raman tensors by perturbation theory in r²SCAN, with Placzek's formula for a powder's areas at 532 nm and 300 K, off resonance", "program": "The DFT code, with our own scripts for the modes, their symmetries and their areas", "known_error": "In our tests on 40 insulators, half of 110 measured Raman lines were met within 1.4%, and nine in ten within 7%; the line of largest area was the one that is measured strongest in 8 of 10 crystals (whose spectra we took from memory), and no efficiency was set against a measured one."}, "notes": ["Strongest means of largest area. Widths aren't calculated, and a narrow line may stand taller.", "Only a few kinds of bond are examined in naming a mode's motion, so it may also stretch others.", "The remaining notes are on the crystal's structure and ground state.", "The gap in r²SCAN is typically 20 to 30% too narrow, by our tests."], "structure": {"cell": {"a": 8.938, "b": 9.445, "c": 5.435}, "sites": [["Cs", "4a", 0.0007, 0.2017, 0], ["Al", "4a", 0.1833, 0.5842, -0.0087], ["Si", "4a", 0.19, 0.4154, 0.491], ["O", "4a", 0.0099, 0.4116, 0.4908], ["O", "4a", 0.2483, 1.0132, 0.7661], ["O", "4a", 0.2474, 0.7563, 0.9552], ["O", "4a", 0.2481, 0.9808, 0.2486]], "relaxed_in": "r²SCAN", "starting_structure": "a measured one from the Crystallography Open Database"}, "values": {"lines_allowed_by_symmetry": 81, "strongest_line_cm-1": 220, "strongest_line_percent_of_area": 23, "strongest_line_efficiency_1e-9_per_cm_per_sr": 12, "total_efficiency_1e-9_per_cm_per_sr": 50, "lines": [{"frequency_cm-1": 45, "symmetry": "A1", "area_percent_of_strongest": null, "kinetic_energy_and_motion": "Cs 49%, O 35%"}, {"frequency_cm-1": 45, "symmetry": "A2", "area_percent_of_strongest": null, "kinetic_energy_and_motion": "Cs 54%, O 40%"}, {"frequency_cm-1": 49, "symmetry": "B1", "area_percent_of_strongest": null, "kinetic_energy_and_motion": "Cs 100%"}, {"frequency_cm-1": 53, "symmetry": "B2", "area_percent_of_strongest": 9, "kinetic_energy_and_motion": "Cs 95%"}, {"frequency_cm-1": 56, "symmetry": "A2", "area_percent_of_strongest": "<1", "kinetic_energy_and_motion": "Cs 56%, O 37%"}, {"frequency_cm-1": 57, "symmetry": "A1", "area_percent_of_strongest": 43, "kinetic_energy_and_motion": "Cs 93%"}, {"frequency_cm-1": 58, "symmetry": "B1", "area_percent_of_strongest": "<1", "kinetic_energy_and_motion": "Cs 98%"}, {"frequency_cm-1": 60, "symmetry": "B2", "area_percent_of_strongest": "<1", "kinetic_energy_and_motion": "Cs 77%, O 20%"}, {"frequency_cm-1": 62, "symmetry": "A1", "area_percent_of_strongest": 2, "kinetic_energy_and_motion": "Cs 51%, O 33%"}, {"frequency_cm-1": 64, "symmetry": "A2", "area_percent_of_strongest": 39, "kinetic_energy_and_motion": "Cs 98%"}, {"frequency_cm-1": 70, "symmetry": "A2", "area_percent_of_strongest": "<1", "kinetic_energy_and_motion": "Cs 68%, O 28%"}, {"frequency_cm-1": 72, "symmetry": "B1", "area_percent_of_strongest": 9, "kinetic_energy_and_motion": "O 41%, Cs 37%"}, {"frequency_cm-1": 75, "symmetry": "A1", "area_percent_of_strongest": 10, "kinetic_energy_and_motion": "Cs 42%, O 40%"}, {"frequency_cm-1": 78, "symmetry": "A2", "area_percent_of_strongest": "<1", "kinetic_energy_and_motion": "O 56%, Cs 23%"}, {"frequency_cm-1": 81, "symmetry": "B2", "area_percent_of_strongest": 4, "kinetic_energy_and_motion": "Cs 50%, O 30%"}, {"frequency_cm-1": 100, "symmetry": "A1", "area_percent_of_strongest": 22, "kinetic_energy_and_motion": "O 85%"}, {"frequency_cm-1": 103, "symmetry": "B2", "area_percent_of_strongest": "<1", "kinetic_energy_and_motion": "O 80%, Cs 19%"}, {"frequency_cm-1": 106, "symmetry": "B1", "area_percent_of_strongest": 12, "kinetic_energy_and_motion": "O 68%"}, {"frequency_cm-1": 113, "symmetry": "B2", "area_percent_of_strongest": 3, "kinetic_energy_and_motion": "O 58%, Si 21%, Al 20%"}, {"frequency_cm-1": 126, "symmetry": "B2", "area_percent_of_strongest": 5, "kinetic_energy_and_motion": "O 95%"}, {"frequency_cm-1": 140, "symmetry": "B1", "area_percent_of_strongest": "<1", "kinetic_energy_and_motion": "O 90%"}, {"frequency_cm-1": 149, "symmetry": "B2", "area_percent_of_strongest": 13, "kinetic_energy_and_motion": "O 92%"}, {"frequency_cm-1": 162, "symmetry": "B2", "area_percent_of_strongest": "<1", "kinetic_energy_and_motion": "O 55%, Si 22%, Al 20%"}, {"frequency_cm-1": 189, "symmetry": "A1", "area_percent_of_strongest": 13, "kinetic_energy_and_motion": "O 62%, Si 20%, Al 18%"}, {"frequency_cm-1": 196, "symmetry": "A2", "area_percent_of_strongest": "<1", "kinetic_energy_and_motion": "O 94%"}, {"frequency_cm-1": 220, "symmetry": "A1", "area_percent_of_strongest": 100, "kinetic_energy_and_motion": "O 82%"}, {"frequency_cm-1": 222, "symmetry": "B1", "area_percent_of_strongest": 2, "kinetic_energy_and_motion": "O 89%"}, {"frequency_cm-1": 231, "symmetry": "A1", "area_percent_of_strongest": 6, "kinetic_energy_and_motion": "O 96%"}, {"frequency_cm-1": 253, "symmetry": "B1", "area_percent_of_strongest": "<1", "kinetic_energy_and_motion": "O 94%"}, {"frequency_cm-1": 255, "symmetry": "A2", "area_percent_of_strongest": 3, "kinetic_energy_and_motion": "O 74%, Si 22%"}, {"frequency_cm-1": 269, "symmetry": "A2", "area_percent_of_strongest": "<1", "kinetic_energy_and_motion": "O 86%"}, {"frequency_cm-1": 286, "symmetry": "B1", "area_percent_of_strongest": "<1", "kinetic_energy_and_motion": "O 74%, Si 18%"}, {"frequency_cm-1": 310, "symmetry": "A2", "area_percent_of_strongest": "<1", "kinetic_energy_and_motion": "O 70%, Al 22%"}, {"frequency_cm-1": 323, "symmetry": "B1", "area_percent_of_strongest": "<1", "kinetic_energy_and_motion": "O 88%"}, {"frequency_cm-1": 328, "symmetry": "A2", "area_percent_of_strongest": 3, "kinetic_energy_and_motion": "O 78%, Al 22%"}, {"frequency_cm-1": 341, "symmetry": "B1", "area_percent_of_strongest": 1, "kinetic_energy_and_motion": "O 68%, Al 25%"}, {"frequency_cm-1": 344, "symmetry": "A1", "area_percent_of_strongest": "<1", "kinetic_energy_and_motion": "O 86%"}, {"frequency_cm-1": 351, "symmetry": "A2", "area_percent_of_strongest": "<1", "kinetic_energy_and_motion": "O 49%, Al 32%, Si 18%"}, {"frequency_cm-1": 354, "symmetry": "B2", "area_percent_of_strongest": "<1", "kinetic_energy_and_motion": "O 95%"}, {"frequency_cm-1": 373, "symmetry": "A1", "area_percent_of_strongest": 2, "kinetic_energy_and_motion": "O 66%, Al 21%"}, {"frequency_cm-1": 377, "symmetry": "B1", "area_percent_of_strongest": 4, "kinetic_energy_and_motion": "Al 50%, O 37%"}, {"frequency_cm-1": 382, "symmetry": "A2", "area_percent_of_strongest": "<1", "kinetic_energy_and_motion": "O 78%"}, {"frequency_cm-1": 384, "symmetry": "A1", "area_percent_of_strongest": 53, "kinetic_energy_and_motion": "O 71%, Al 27%"}, {"frequency_cm-1": 390, "symmetry": "B2", "area_percent_of_strongest": 3, "kinetic_energy_and_motion": "O 75%, Al 21%"}, {"frequency_cm-1": 408, "symmetry": "A2", "area_percent_of_strongest": 2, "kinetic_energy_and_motion": "O 75%"}, {"frequency_cm-1": 420, "symmetry": "B2", "area_percent_of_strongest": 3, "kinetic_energy_and_motion": "O 65%, Al 26%"}, {"frequency_cm-1": 423, "symmetry": "A1", "area_percent_of_strongest": 15, "kinetic_energy_and_motion": "O 67%, Al 20%"}, {"frequency_cm-1": 426, "symmetry": "A1", "area_percent_of_strongest": 2, "kinetic_energy_and_motion": "O 74%"}, {"frequency_cm-1": 442, "symmetry": "A2", "area_percent_of_strongest": "<1", "kinetic_energy_and_motion": "O 47%, Al 41%"}, {"frequency_cm-1": 442, "symmetry": "B1", "area_percent_of_strongest": 1, "kinetic_energy_and_motion": "O 93%"}, {"frequency_cm-1": 448, "symmetry": "B2", "area_percent_of_strongest": 1, "kinetic_energy_and_motion": "O 86%"}, {"frequency_cm-1": 528, "symmetry": "B2", "area_percent_of_strongest": "<1", "kinetic_energy_and_motion": "O 50%, Al 44%"}, {"frequency_cm-1": 542, "symmetry": "B1", "area_percent_of_strongest": "<1", "kinetic_energy_and_motion": "Al 57%, O 34%"}, {"frequency_cm-1": 589, "symmetry": "A2", "area_percent_of_strongest": "<1", "kinetic_energy_and_motion": "Si 39%, O 31%, Al 30%"}, {"frequency_cm-1": 594, "symmetry": "B1", "area_percent_of_strongest": "<1", "kinetic_energy_and_motion": "O 57%, Si 37%"}, {"frequency_cm-1": 600, "symmetry": "B2", "area_percent_of_strongest": "<1", "kinetic_energy_and_motion": "Si 50%, O 28%, Al 22%"}, {"frequency_cm-1": 663, "symmetry": "B1", "area_percent_of_strongest": "<1", "kinetic_energy_and_motion": "Si 44%, Al 41%, O 16%"}, {"frequency_cm-1": 663, "symmetry": "A1", "area_percent_of_strongest": "<1", "kinetic_energy_and_motion": "Al 47%, Si 41%"}, {"frequency_cm-1": 667, "symmetry": "B2", "area_percent_of_strongest": "<1", "kinetic_energy_and_motion": "Al 44%, Si 39%, O 17%"}, {"frequency_cm-1": 673, "symmetry": "A1", "area_percent_of_strongest": "<1", "kinetic_energy_and_motion": "Al 47%, Si 33%, O 19%"}, {"frequency_cm-1": 676, "symmetry": "B2", "area_percent_of_strongest": "<1", "kinetic_energy_and_motion": "Al 47%, Si 32%, O 20%"}, {"frequency_cm-1": 678, "symmetry": "A2", "area_percent_of_strongest": "<1", "kinetic_energy_and_motion": "Al 47%, Si 31%, O 22%"}, {"frequency_cm-1": 682, "symmetry": "B1", "area_percent_of_strongest": "<1", "kinetic_energy_and_motion": "Al 46%, Si 30%, O 24%"}, {"frequency_cm-1": 722, "symmetry": "A1", "area_percent_of_strongest": 11, "kinetic_energy_and_motion": "Al 38%, Si 34%, O 28%"}, {"frequency_cm-1": 751, "symmetry": "A2", "area_percent_of_strongest": "<1", "kinetic_energy_and_motion": "Al 38%, O 33%, Si 29%"}, {"frequency_cm-1": 961, "symmetry": "B1", "area_percent_of_strongest": 4, "kinetic_energy_and_motion": "O 68%, Si 29%; stretches Si–O"}, {"frequency_cm-1": 961, "symmetry": "B2", "area_percent_of_strongest": "<1", "kinetic_energy_and_motion": "O 69%, Si 29%; stretches Si–O"}, {"frequency_cm-1": 961, "symmetry": "A1", "area_percent_of_strongest": "<1", "kinetic_energy_and_motion": "O 69%, Si 28%; stretches Si–O"}, {"frequency_cm-1": 961, "symmetry": "A2", "area_percent_of_strongest": "<1", "kinetic_energy_and_motion": "O 68%, Si 29%; stretches Si–O"}, {"frequency_cm-1": 978, "symmetry": "A1", "area_percent_of_strongest": 10, "kinetic_energy_and_motion": "O 81%, Si 17%; stretches Si–O"}, {"frequency_cm-1": 986, "symmetry": "B2", "area_percent_of_strongest": "<1", "kinetic_energy_and_motion": "O 76%, Si 20%; stretches Si–O"}, {"frequency_cm-1": 1006, "symmetry": "A2", "area_percent_of_strongest": "<1", "kinetic_energy_and_motion": "O 78%, Si 18%; stretches Si–O"}, {"frequency_cm-1": 1029, "symmetry": "B1", "area_percent_of_strongest": "<1", "kinetic_energy_and_motion": "O 78%; stretches Si–O"}, {"frequency_cm-1": 1035, "symmetry": "A1", "area_percent_of_strongest": 3, "kinetic_energy_and_motion": "O 77%, Si 20%; stretches Si–O"}, {"frequency_cm-1": 1045, "symmetry": "B1", "area_percent_of_strongest": "<1", "kinetic_energy_and_motion": "O 77%, Si 16%; stretches Si–O"}, {"frequency_cm-1": 1057, "symmetry": "B2", "area_percent_of_strongest": "<1", "kinetic_energy_and_motion": "O 87%; stretches Si–O"}, {"frequency_cm-1": 1061, "symmetry": "A1", "area_percent_of_strongest": 8, "kinetic_energy_and_motion": "O 87%; stretches Si–O"}, {"frequency_cm-1": 1070, "symmetry": "A2", "area_percent_of_strongest": "<1", "kinetic_energy_and_motion": "O 84%; stretches Si–O"}, {"frequency_cm-1": 1117, "symmetry": "A2", "area_percent_of_strongest": 1, "kinetic_energy_and_motion": "O 73%, Si 24%; stretches Si–O"}, {"frequency_cm-1": 1124, "symmetry": "B2", "area_percent_of_strongest": "<1", "kinetic_energy_and_motion": "O 75%, Si 21%; stretches Si–O"}, {"frequency_cm-1": 1127, "symmetry": "B1", "area_percent_of_strongest": "<1", "kinetic_energy_and_motion": "O 78%, Si 19%; stretches Si–O"}], "optical_modes_by_where_symmetry_allows_them": {"Raman": "21A2", "Raman and infrared": "20A1 + 20B1 + 20B2"}, "mean_electronic_permittivity": 2.51}, "ground_state": {"method": "r²SCAN", "program": "dft", "energy_above_hull_meV_per_atom": 0, "magnetic_order": "none"}, "notes_on_the_results": {"notes": ["Its lines under 50 cm⁻¹ aren't counted among the strongest, in the shares or in the efficiencies. They lie close to the laser's own line, and their areas go nearly as the inverse square of an unsure frequency. As calculated, and in percent of the strongest line above 50 cm⁻¹, those areas are 1 at 45, under 1 at 45 and under 1 at 49 cm⁻¹.", "In the vibration at 220 cm⁻¹, with the largest move of an atom taken as 0.1 Å, the first-order changes of length include +0.01 to +0.02 Å for Al–O (1.73 to 1.75 Å long) and −0.09 to +0.07 Å for Cs–O (3.11 to 3.72 Å long, and changing most at 3.65).", "For the three strongest lines above 50 cm⁻¹, the sites with at least 15% of the kinetic energy are: O1 (51%) in the A1 line at 220 cm⁻¹; O4 (31%), Al (27%), O2 (20%) and O1 (17%) in the A1 line at 384 cm⁻¹; Cs (93%) in the A1 line at 57 cm⁻¹. An element's sites are numbered in the structure's order.", "Polar modes are given at their transverse frequencies, with only the Raman area that is scattered within about 15 cm⁻¹ of those. Their longitudinal and oblique waves scatter at other frequencies, up to 1163 cm⁻¹, and are left out of the lines, the total and the shares.", "A separate calculation of its harmonic spectrum, by frozen waves, found no imaginary mode at its own wavevectors."]}, "run_times": {"this_property": ["r²SCAN DFPT Γ-point phonons, permittivity and Born charges with their ground state (28 atoms, 24 k-points, further k-points of its own for the field's response): 72 s on 16 vCPUs (AMD EPYC).", "r²SCAN DFPT Raman tensors and χ⁽²⁾ with their ground state (28 atoms, 12 k-points, 36-point k-mesh for the density and further k-points of its own for the field's response): 53 s on 16 vCPUs (AMD EPYC).", "Together these used 33 vCPU-minutes."]}}